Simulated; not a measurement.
{"formula": "GaCr3N2", "space_group": "Cmcm", "property": "plasma frequency and Fermi velocity", "method": {"name": "r²SCAN", "program": "The DFT code and BoltzTraP2 26.3.1", "known_error": "In our tests on 28 metals, its plasma frequencies missed the measured ones by 13% in the median and were mostly too high, most of all in the magnets Fe and FeSn, at 1.7 and 2.6 times the measured."}, "notes": ["BoltzTraP2 interpolated the bands from 960 irreducible k-points. The sums over the Fermi surface are at 300 K, without spin–orbit coupling. The plasma frequency is Drude's, unscreened. All electrons are taken to have one mean free path λ, which isn't calculated. Correlations that make electrons heavier are left out.", "These are the figures of the magnetic order that is given, and can change much with that order.", "The remaining notes are on the crystal's structure and ground state.", "r²SCAN can give a metal moments that are too large, or that the real one lacks, and can choose the wrong order."], "values": {"plasma_frequency_eV": 2.42, "rms_fermi_velocity_1e5_m_per_s": 2.72, "resistivity_times_mean_free_path_1e-16_ohm_m2": 26.3, "lowest_plasma_frequency_eV": 1.31, "highest_plasma_frequency_eV": 3.37, "resistivity_times_mean_free_path_along_best_axis_1e-16_ohm_m2": 15.7, "resistivity_times_mean_free_path_along_worst_axis_1e-16_ohm_m2": 76.3}, "structure": {"cell": {"a": 2.966, "b": 4.883, "c": 17.837}, "sites": [["Ga", "4c", 0, 0.022, 0.25], ["Cr", "4a", 0, 0, 0], ["Cr", "8f", 0, 0.3095, 0.633], ["N", "8f", 0, 0.3426, 0.069]], "relaxed_in": "r²SCAN", "starting_structure": "a calculated one from the Open Quantum Materials Database"}, "ground_state": {"method": "r²SCAN", "program": "dft", "energy_above_hull_meV_per_atom": 22, "magnetic_order": "antiferromagnetic"}, "notes_on_the_results": {"notes": ["The plasma frequency is 3.37 eV along a, 2.11 along b and 1.31 along c, with a root mean square of 2.42. On their own k-mesh, these sums have 0.33 states per eV and atom at the Fermi level.", "The resistivity times λ is 15.7 × 10⁻¹⁶ Ω m² along a, 26.8 along b and 76.3 along c, with a harmonic mean of 26.3.", "The remaining notes are on the crystal's structure and ground state.", "The crystal's relaxation began in space group P6_3/mmc with 12 atoms in the primitive cell, and didn't keep that symmetry."]}, "run_times": {"this_property": ["r²SCAN single point with band energies, 8 runs (24 atoms, 336 k-points, spin-polarised): from 26 s (bands at 156 k-points) to 91 s (bands at 320 k-points) on 16 vCPUs, summing to 8.8 min.", "BoltzTraP2, band interpolation and Boltzmann transport, 4 runs (24 atoms, 12 bands): from 6 s (68 irreducible k-points) to 8 s (960 irreducible k-points) on 4 vCPUs (AMD EPYC), summing to 27 s.", "Together these used 2.4 vCPU-hours."]}}